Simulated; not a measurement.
{"formula": "Cs3H2I3", "space_group": "P-1", "property": "relaxed structure and formation energy", "method": {"name": "r²SCAN+rVV10", "program": "dft"}, "notes": ["A learned potential took the relaxation's first steps, and DFT finished it. No distortion of lower symmetry was looked for, except any that an order of spins or orbitals brings, so the crystal may be unstable against one.", "The values with spin–orbit coupling rest on a further run, with no atom moved. All the others leave it out.", "The hull is built from a list of measured and predicted phases of these elements, in the same method. Most of those were relaxed by a learned potential and then loosely by DFT, which in a few left the potential's cell as it was.", "The formation energy leaves out zero-point energy, which matters with so much hydrogen.", "A label such as Cs1 counts that element's sites, in the structure's order.", "The formation energy is relative to bcc Cs, H₂ molecules and solid I₂.", "Our list of phases has no other structure of this formula, so none was compared.", "The gap in r²SCAN+rVV10 is typically 20 to 30% too narrow, by our tests.", "With spin–orbit coupling a gap in r²SCAN+rVV10 is usually too narrow, so it needn't be nearer the real one than the gap without."], "values": {"formation_energy_eV_per_atom": -1.304, "energy_above_hull_meV_per_atom": 49, "cohesive_energy_eV_per_atom": 2.72, "band_gap_eV": 4.39, "gap_is_direct": false, "least_direct_gap_eV": 4.42, "density_g_per_cm3": 4.1, "volume_Å3_per_atom": 39.54, "magnetic_order": "none", "formation_energy_with_spin_orbit_eV_per_atom": -1.294, "band_gap_with_spin_orbit_eV": 4.17, "least_direct_gap_with_spin_orbit_eV": 4.2, "dimensions_of_bonding": 3, "is_polar": false, "nearest_neighbours_Å": {"H–H": 0.75, "H–I": 2.85, "Cs–H": 2.94, "Cs–I": 3.81}, "neighbours": {"Cs1": "8 I (4 at 3.84, 2 at 4.07 and 2 at 4.26 Å) [CsI₈ cube]", "Cs2": "2 H at 2.94 and 2.98 Å (15° apart) and 6 I at 3.81 to 4.03 Å [1 more I at 4.70 Å]", "H": "1 H at 0.75 Å and 2 Cs at 2.94 and 2.98 Å", "I1": "8 Cs at 3.81 to 4.26 Å", "I2": "1 H at 2.85 Å and 6 Cs at 3.83 to 4.07 Å"}, "lowest_mixture_of_other_formulas": [{"formula": "CsI", "space_group": "Pm-3m", "share_of_atoms": 0.75, "formation_energy_eV_per_atom": -1.802, "structure_is_from": "the Materials Project"}, {"formula": "H2", "space_group": "I4/mmm", "share_of_atoms": 0.25, "formation_energy_eV_per_atom": -0.004, "structure_is_from": "the Materials Project"}], "energy_above_that_mixture_meV_per_atom": 49}, "structure": {"cell": {"a": 4.708, "b": 6.605, "c": 11.038, "alpha": 105.23, "beta": 103.68, "gamma": 96.31}, "sites": [["Cs", "1a", 0, 0, 0], ["Cs", "2i", 0.1585, 0.6756, 0.3056], ["H", "2i", 0.4848, 0.5443, 0.5256], ["I", "1e", 0.5, 0.5, 0], ["I", "2i", 0.2659, 0.8617, 0.6899]], "relaxed_in": "r²SCAN+rVV10", "before_relaxation": {"source": "a calculated one from the Alexandria database", "space_group": "P-1", "cell": {"a": 4.971, "b": 6.968, "c": 10.952, "alpha": 105.08, "beta": 100.32, "gamma": 101.51}, "sites": [["Cs", "1a", 0, 0, 0], ["Cs", "2i", 0.1044, 0.6777, 0.3117], ["H", "2i", 0.4934, 0.5461, 0.5259], ["I", "1e", 0.5, 0.5, 0], ["I", "2i", 0.2864, 0.8814, 0.6916]]}}, "notes_on_the_results": {"notes": ["No moments survive from a start with parallel spins.", "The band gap is indirect, from the zone-boundary point k = (0, 0.5, −0.5) to Γ. The least direct gap lies at Γ. Here k is in the reciprocal axes of the conventional cell."], "on_the_method": {"known_error": "On compounds with a large volume per atom in our tests, it missed measured formation enthalpies by 0.06 eV per atom and volumes by 1.7% on average. Its competing phases and elements may have used any of our builds. Put on one zero, their energies agreed within 0.13 meV per atom in nine of ten, but about one magnetic run in fifty ended in another state."}}, "run_times": {"relaxation_and_ground_state": ["The learned potential PET-MAD, first guess at the structure, which DFT may not use (8 atoms): 12 s on 4 vCPUs (Intel Xeon).", "r²SCAN+rVV10 single point, 2 runs (8 atoms): 11 s (24 k-points) and 23 s (30 k-points, spin-polarised) on 4 vCPUs (Intel Xeon).", "r²SCAN+rVV10 relaxation, 3 runs (8 atoms): from 12 s (120 k-points, 2 steps) to 16 s (30 k-points, 9 steps) on 16 vCPUs (Intel Xeon), summing to 41 s.", "r²SCAN+rVV10 single point with band energies (8 atoms, 32 k-points, bands at 101 k-points): 11 s on 16 vCPUs (Intel Xeon).", "r²SCAN+rVV10 single point with band energies (8 atoms, 32 k-points, bands at 37 k-points): 23 s on 4 vCPUs (Intel Xeon).", "r²SCAN+rVV10+SOC single point with band energies, 2 runs (8 atoms, 24 k-points): 11 s (bands at 12 k-points) and 15 s (with a search for the band edges over many further k-points) on 16 vCPUs (Intel Xeon).", "Together these used 25 vCPU-minutes."]}}